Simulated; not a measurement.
{"property": "hyperfine couplings of a paramagnetic defect, as ESR and ENDOR would see them", "host": "α-Al₂O₃", "formula": "Al2O3", "defect": "Fe on a site of Al", "symbol": "Fe_Al", "charge": 1, "spin_S": "1", "method": "Every coupling is calculated by DFT, and not measured, in the plane-wave PAW program VASP 6.6.1 (a patched build), with the tensors as in Szász, Hornos, Marsman and Gali (Phys. Rev. B 88, 075202). Each is under its method's name: the screened hybrid HSE06; DD-PBE0, an unscreened hybrid with a share of 1/ε∞ = 0.322 of exact exchange (with ε∞ from r²SCAN in our DFT code); the meta-GGA r²SCAN; or the GGA PBEsol. With less exact exchange a trapped carrier tends to spread further. The cell has 190 sites, on r²SCAN's lattice from our DFT code, with the Γ point alone, a cutoff of 400 eV and the PAW files Al_GW, Fe_pv and O. The starting structure and the spin came from an earlier search over sites, shapes and spins, in r²SCAN and HSE06 in our DFT code. HSE06 relaxed it at that spin, aiming at forces under 0.05 eV/Å. Each method was then made self-consistent at that one structure and spin, from HSE06's orbitals. The contact term includes VASP's perturbative term for the core's polarisation at Fe and O, which VASP finds with a GGA's potential in every method. It leaves out the frozen core's polarisation at Al. No zero-field splitting is given, since this method can't give one for spins on heavier atoms or on separate anions. The calculation is scalar-relativistic, with no spin–orbit coupling, and so has no g shift and no orbital term. It has no vibrations either. Nuclear spins, moments and abundances are from EasySpin's table, after Stone (IAEA INDC(NDS)-0658 and 0650).", "lab_check": "For transition-metal guests' own nuclei, the method missed its check against 28 measured couplings: HSE06's median error in a coupling's size was 39%, with 8 within 30%. DD-PBE0's was 39%, r²SCAN's 51% and PBEsol's 48%. Even the 16 d³ and d⁵ ions of V to Fe, which have little orbital moment, were all too small in size in HSE06, by 30 to 57%. The 5 d⁷ and d⁸ ions of Co, Ni and Cu, whose orbital term is left out, were all too large, by 15 to 216%. For nuclei other than transition-metal guests' own, the method passed its check against 73 measured couplings of 45 centres: HSE06's median error in a coupling's size was 7%, with 65 within 30%. DD-PBE0's was 7%, r²SCAN's 10% and PBEsol's 19%. HSE06's median error in 16 measured quadrupole couplings' sizes was 8%, and 58 of 71 centres had the point group of their source's model. Signs weren't checked, and many of the measured values were read from abstracts or from others' tables. Another 8 measured centres have no finished calculation.", "known_error": "In tests in HSE06 on a few centres, the largest coupling of the atom with the most spin changed by up to 7% in a cell twice as large (5 centres, in SiC, AlN, Si₃N₄ and HfO₂), by up to 3% with a higher cutoff and finer grids (9 centres), and by under 1% when relaxed further (10). In the first two of those tests, weaker couplings changed by up to 11% and 6%. All of those were at the Γ point. For five more centres in smaller cells of InGaZnO₄, In₂O₃ and ZnO, three of them at a mean-value point, the higher cutoff and finer grids changed none by over 4%. In narrower gaps the spin reaches further, and the errors are larger: for Se⁺ in Si, in PBEsol, 512 sites on a mesh changed the nearest Si's coupling by about 20%, and a weaker one by over a factor of two. Each PAW file was tested on a few small radicals or free ions, against all-electron X2C in PySCF in the same functional, with the coupling's operator by our own code. Each isotope below has VASP's error in a for the worst test with s-like spin, and for the worst with pure p or d spin, whose a comes from polarisation alone, where there was such a test. Those errors are percentages of the all-electron HSE06 value, and a positive one lies on the side away from zero. With p or d spin, much of r²SCAN's and PBEsol's difference from HSE06 in a is this error in the core's treatment, so b and the atoms' spins compare the functionals more fairly. The field gradients weren't tested in that way. Quadrupole couplings of B, Zn, Ga, Ge and In may be somewhat off. Searching 61 defects again, with three times the random moves, found a lower state at 7 of their 183 stable charges (4%).", "definitions": "Couplings are for H = S·A·I, with the state's whole spin S, and include the sign of the isotope's magnetic moment. The isotropic part a is the contact term. The axial part b is half of the dipolar principal value of largest size, so an axial tensor has a + 2b along its axis and a − b across it. At g = 2, 28.0 MHz splits a line by 1 mT. Vzz is the electric field gradient's principal value of largest size, and η is |Vxx − Vyy|/|Vzz|. In the methods other than HSE06, b and Vzz are from the principal values whose axes lie nearest to HSE06's. An atom's spin is the net spin, in electrons, of all the space that is nearer to it than to any other atom, so a vacancy's is shared among its neighbours. The parts by angular momentum are those within its PAW sphere, which misses much of a diffuse orbital and can take in some of a neighbour's. Places are in Å from the defect's middle. They and the axes are in the Cartesian frame of the primitive cell below. A small v is a vacancy.", "notes": ["Another state, with S = 2, was relaxed too, and in HSE06 lies 0.10 eV above this one.", "Spin lies in the d shell of Fe. Except in high-spin d⁵ and octahedral d³, the missing orbital term can change its couplings by up to a factor of three, or even their sign.", "The quadrupole coupling of Al may be somewhat too small, through its PAW file."], "structure_in_HSE06": {"in_words": "One Fe lies on a 6-fold site of Al, with 6 O at 1.84 to 1.92 Å.", "atoms_as_element_x_y_z_spin": ["Fe 0.00 0.00 0.00 2.01", "O -0.89 -1.35 0.89 0.03", "O -0.73 1.46 0.90 0.00", "O 1.64 -0.09 0.89 0.00", "O 0.74 -1.24 -1.24 -0.02", "O 0.71 1.26 -1.24 -0.01", "O -1.45 -0.01 -1.25 -0.03"]}, "spin_on_all_atoms_by_element": {"HSE06": {"Al": 0.02, "Fe": 2.01, "O": -0.03}, "DD-PBE0": {"Al": 0.01, "Fe": 2.08, "O": -0.09}, "r²SCAN": {"Al": 0.02, "Fe": 1.84, "O": 0.14}, "PBEsol": {"Al": 0.03, "Fe": 1.73, "O": 0.25}}, "isotopes": {"⁵⁷Fe": {"I": "1/2", "γ/2π_MHz/T": 1.379, "natural_abundance_percent": 2.119, "tests_on_radicals": {"with pure d spin": {"all_electron_a_in_HSE06_MHz": -40.0, "VASP's_error_percent": {"HSE06": -3, "r²SCAN": 23, "PBEsol": 2}}}}, "¹⁷O": {"I": "5/2", "γ/2π_MHz/T": -5.774, "Q_barn": -0.0256, "natural_abundance_percent": 0.038, "tests_on_radicals": {"with s-like spin": {"all_electron_a_in_HSE06_MHz": -275, "VASP's_error_percent": {"HSE06": 3, "r²SCAN": 15, "PBEsol": 6}}, "with pure p spin": {"all_electron_a_in_HSE06_MHz": -58.8, "VASP's_error_percent": {"HSE06": 5, "r²SCAN": 69, "PBEsol": 19}}, "VASP's_error_in_b_in_HSE06_percent": 2}}, "²⁷Al": {"I": "5/2", "γ/2π_MHz/T": 11.103, "Q_barn": 0.1466, "natural_abundance_percent": 100.0, "tests_on_radicals": {"with s-like spin": {"all_electron_a_in_HSE06_MHz": 640, "VASP's_error_percent": {"HSE06": -1, "r²SCAN": -5, "PBEsol": 0}}, "with pure p spin": {"all_electron_a_in_HSE06_MHz": -118, "VASP's_error_percent": {"HSE06": 4, "r²SCAN": 11, "PBEsol": -4}}, "VASP's_error_in_b_in_HSE06_percent": 0}}}, "about_the_shells": "No symmetry was imposed on the runs. The approximate point group has those of the crystal's operations that keep the nearby atoms within 0.07 Å (0.2 Å in a flexible network, if its bonds match), and the main spins and their couplings within 15%, in HSE06 or on a mesh if one was run. Spins and tensors are averaged over it, since the supercell and its k-point often have less symmetry than the defect. Where they split like nuclei by more than that, the group found is too low. A shell is the nuclei of one element that lie about as far from the defect's middle and whose principal values match within about 5% of the largest, by symmetry or by chance. Its values are their mean, and its place, neighbours and axis are those of one of them. Only the defect's own atoms, those with the most spin and the most strongly coupled are given, and none that lies nearly as close to the defect's image in the next cell. The values are for one frozen structure, whose spin can be gathered on fewer atoms than ESR finds. A real centre that hops or tunnels between like distortions shows their average, and one on another of the host's sites may differ.", "approximate_point_group": "C1", "shells": [{"nucleus": "⁵⁷Fe", "count": 1, "role": "the defect's own and the one with the most spin in HSE06", "place_Å": "0.00 0.00 0.00", "neighbours": "6 O at 1.84 to 1.92 Å", "spin_on_each_atom": {"HSE06": 2.012, "DD-PBE0": 2.076, "r²SCAN": 1.84, "PBEsol": 1.727}, "spin_in_its_sphere_in_HSE06": {"s": 0.012, "p": 0.024, "d": 1.975}, "isotropic_a_MHz": {"HSE06": -14.5, "DD-PBE0": -14.5, "r²SCAN": -12.4, "PBEsol": -14.4}, "core's_part_of_a_in_HSE06_MHz": -34.0, "axial_b_MHz": {"HSE06": 12.8, "DD-PBE0": 13.2, "r²SCAN": 11.2, "PBEsol": 11.2}, "principal_values_in_HSE06_MHz": [-28.2, -26.4, 11.2], "axis_of_b_in_HSE06": "-0.58 -0.07 0.81"}, {"nucleus": "¹⁷O", "count": 1, "place_Å": "1.64 -0.09 0.89", "from_the_nearest_atom_with_the_most_spin_Å": 1.87, "neighbours": "1 Fe at 1.87 Å and 3 Al at 1.88 to 2.03 Å", "spin_on_each_atom": {"HSE06": 0.0, "DD-PBE0": -0.011, "r²SCAN": 0.024, "PBEsol": 0.045}, "spin_in_its_sphere_in_HSE06": {"p": -0.005}, "isotropic_a_MHz": {"HSE06": -1.19, "DD-PBE0": -0.6, "r²SCAN": -3.1, "PBEsol": -1.82}, "core's_part_of_a_in_HSE06_MHz": -0.2, "axial_b_MHz": {"HSE06": -5.4, "DD-PBE0": -5.26, "r²SCAN": -5.67, "PBEsol": -6.38}, "principal_values_in_HSE06_MHz": [-12.0, 8.16, 0.25], "axis_of_b_in_HSE06": "-0.24 -0.15 0.96", "quadrupole_coupling_eQVzz/h_MHz": {"HSE06": -4.9, "DD-PBE0": -5.0, "r²SCAN": -4.58, "PBEsol": -4.24}, "η_in_HSE06": 0.45}, {"nucleus": "¹⁷O", "count": 1, "place_Å": "-0.89 -1.35 0.89", "from_the_nearest_atom_with_the_most_spin_Å": 1.84, "neighbours": "1 Fe at 1.84 Å and 3 Al at 1.90 to 2.05 Å", "spin_on_each_atom": {"HSE06": 0.028, "DD-PBE0": 0.014, "r²SCAN": 0.063, "PBEsol": 0.084}, "spin_in_its_sphere_in_HSE06": {"p": 0.017}, "isotropic_a_MHz": {"HSE06": -1.78, "DD-PBE0": -1.42, "r²SCAN": -4.83, "PBEsol": -1.55}, "core's_part_of_a_in_HSE06_MHz": 1.75, "axial_b_MHz": {"HSE06": 5.54, "DD-PBE0": 5.82, "r²SCAN": 4.55, "PBEsol": 5.23}, "principal_values_in_HSE06_MHz": [-11.5, 9.31, -3.15], "axis_of_b_in_HSE06": "0.64 0.71 -0.30", "quadrupole_coupling_eQVzz/h_MHz": {"HSE06": -5.01, "DD-PBE0": -5.18, "r²SCAN": -4.55, "PBEsol": -4.06}, "η_in_HSE06": 0.48}, {"nucleus": "¹⁷O", "count": 1, "place_Å": "-0.73 1.46 0.90", "from_the_nearest_atom_with_the_most_spin_Å": 1.87, "neighbours": "1 Fe at 1.87 Å and 3 Al at 1.88 to 2.03 Å", "spin_on_each_atom": {"HSE06": 0.001, "DD-PBE0": -0.01, "r²SCAN": 0.032, "PBEsol": 0.046}, "spin_in_its_sphere_in_HSE06": {"p": -0.005}, "isotropic_a_MHz": {"HSE06": -0.49, "DD-PBE0": -0.01, "r²SCAN": -2.89, "PBEsol": -0.93}, "core's_part_of_a_in_HSE06_MHz": -0.16, "axial_b_MHz": {"HSE06": 4.75, "DD-PBE0": 5.1, "r²SCAN": 3.69, "PBEsol": 4.05}, "principal_values_in_HSE06_MHz": [9.01, -7.55, -2.93], "axis_of_b_in_HSE06": "-0.43 0.86 0.27", "quadrupole_coupling_eQVzz/h_MHz": {"HSE06": -5.1, "DD-PBE0": -5.22, "r²SCAN": -4.72, "PBEsol": -4.35}, "η_in_HSE06": 0.74}, {"nucleus": "²⁷Al", "count": 1, "place_Å": "0.00 2.78 -0.39", "from_the_nearest_atom_with_the_most_spin_Å": 2.81, "neighbours": "6 O at 1.84 to 1.99 Å", "spin_on_each_atom": {"HSE06": 0.003, "DD-PBE0": 0.002, "r²SCAN": 0.003, "PBEsol": 0.004}, "spin_in_its_sphere_in_HSE06": {"s": 0.001, "p": 0.001}, "isotropic_a_MHz": {"HSE06": 5.77, "DD-PBE0": 5.63, "r²SCAN": 5.7, "PBEsol": 7.0}, "axial_b_MHz": {"HSE06": 1.16, "DD-PBE0": 1.16, "r²SCAN": 1.14, "PBEsol": 1.19}, "principal_values_in_HSE06_MHz": [8.09, 4.61, 4.6], "axis_of_b_in_HSE06": "0.00 0.99 -0.14", "quadrupole_coupling_eQVzz/h_MHz": {"HSE06": -2.1, "DD-PBE0": -2.12, "r²SCAN": -1.98, "PBEsol": -1.97}, "η_in_HSE06": 0.8}, {"nucleus": "¹⁷O", "count": 1, "place_Å": "0.74 -1.24 -1.24", "from_the_nearest_atom_with_the_most_spin_Å": 1.9, "neighbours": "3 Al at 1.88 to 2.02 Å and 1 Fe at 1.90 Å", "spin_on_each_atom": {"HSE06": -0.015, "DD-PBE0": -0.023, "r²SCAN": 0.007, "PBEsol": 0.013}, "spin_in_its_sphere_in_HSE06": {"p": -0.018}, "isotropic_a_MHz": {"HSE06": -1.04, "DD-PBE0": -0.66, "r²SCAN": -1.86, "PBEsol": -1.34}, "core's_part_of_a_in_HSE06_MHz": -1.38, "axial_b_MHz": {"HSE06": 3.91, "DD-PBE0": 4.3, "r²SCAN": 2.77, "PBEsol": 2.81}, "principal_values_in_HSE06_MHz": [-7.69, 6.78, -2.2], "axis_of_b_in_HSE06": "-0.51 0.33 0.79", "quadrupole_coupling_eQVzz/h_MHz": {"HSE06": -4.33, "DD-PBE0": -4.39, "r²SCAN": -4.14, "PBEsol": -3.87}, "η_in_HSE06": 0.65}, {"nucleus": "¹⁷O", "count": 1, "place_Å": "-1.45 -0.01 -1.25", "from_the_nearest_atom_with_the_most_spin_Å": 1.92, "neighbours": "3 Al at 1.88 to 2.01 Å and 1 Fe at 1.92 Å", "spin_on_each_atom": {"HSE06": -0.028, "DD-PBE0": -0.034, "r²SCAN": -0.014, "PBEsol": -0.004}, "spin_in_its_sphere_in_HSE06": {"p": -0.028}, "isotropic_a_MHz": {"HSE06": -0.15, "DD-PBE0": 0.34, "r²SCAN": -0.44, "PBEsol": -0.82}, "core's_part_of_a_in_HSE06_MHz": -2.23, "axial_b_MHz": {"HSE06": 3.63, "DD-PBE0": 3.98, "r²SCAN": 2.89, "PBEsol": 2.49}, "principal_values_in_HSE06_MHz": [7.11, -6.23, -1.33], "axis_of_b_in_HSE06": "0.55 0.24 0.80", "quadrupole_coupling_eQVzz/h_MHz": {"HSE06": -4.11, "DD-PBE0": -4.15, "r²SCAN": -3.91, "PBEsol": -3.78}, "η_in_HSE06": 0.84}, {"nucleus": "¹⁷O", "count": 1, "place_Å": "0.71 1.26 -1.24", "from_the_nearest_atom_with_the_most_spin_Å": 1.91, "neighbours": "3 Al at 1.89 to 2.01 Å and 1 Fe at 1.91 Å", "spin_on_each_atom": {"HSE06": -0.015, "DD-PBE0": -0.022, "r²SCAN": 0.005, "PBEsol": 0.008}, "spin_in_its_sphere_in_HSE06": {"p": -0.018}, "isotropic_a_MHz": {"HSE06": -0.3, "DD-PBE0": 0.01, "r²SCAN": -1.08, "PBEsol": -0.56}, "core's_part_of_a_in_HSE06_MHz": -1.4, "axial_b_MHz": {"HSE06": 3.45, "DD-PBE0": 3.82, "r²SCAN": 2.24, "PBEsol": 2.47}, "principal_values_in_HSE06_MHz": [6.6, -4.28, -3.21], "axis_of_b_in_HSE06": "-0.13 -0.54 0.84", "quadrupole_coupling_eQVzz/h_MHz": {"HSE06": -4.3, "DD-PBE0": -4.36, "r²SCAN": -4.08, "PBEsol": -3.87}, "η_in_HSE06": 0.78}], "agreement_between_methods": {"about": "Each is against HSE06. The overlap is 1 − Σ|s − s′|/Σ(|s| + |s′|) over all atoms, and is 1 where their spins are the same. The counts and the mean are over the shells above that have a principal value of 5 MHz or more in HSE06, and the mean is of the changes' sizes, in the principal value whose axis lies nearest to that of HSE06's largest.", "DD-PBE0": {"overlap_of_the_atoms'_spins": 0.97, "shells_with_the_same_sign_of_a": "6 of 8", "same_strongest_shell": true, "mean_change_in_the_largest_principal_value_percent": 8}, "r²SCAN": {"overlap_of_the_atoms'_spins": 0.92, "shells_with_the_same_sign_of_a": "8 of 8", "same_strongest_shell": true, "mean_change_in_the_largest_principal_value_percent": 24}, "PBEsol": {"overlap_of_the_atoms'_spins": 0.86, "shells_with_the_same_sign_of_a": "8 of 8", "same_strongest_shell": true, "mean_change_in_the_largest_principal_value_percent": 19}}, "host_crystal": {"space_group": "R-3c", "primitive_cell_Å": ["-4.7596 0.0000 0.0000", "2.3798 -4.1219 0.0000", "-2.3798 1.3740 4.3321"], "supercell_matrix": [[-2, -3, -1], [0, 2, -1], [3, 0, -1]], "nearest_image_Å": 12.7}, "run_times": ["a rough start in PBEsol or PBEsol+U, an HSE06 relaxation, and the couplings in HSE06 and then in the three other methods, in VASP (190 atoms): 7,435 s on 16 vCPUs (AMD EPYC).", "a rough start in PBEsol or PBEsol+U and an HSE06 relaxation of the other state, in VASP (190 atoms): 4,089 s on 16 vCPUs (AMD EPYC)."]}